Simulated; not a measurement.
{"formula": "ZnNi9O10", "space_group": "P-1", "property": "surface energy and band edges", "of": {"face": "(1 0 -1)", "termination": "2 O (out of Ni2O2), with 2 Ni (out of Ni2O2) at 0.69 Å, Ni2O2 at 1.39 Å and ZnNiO2 at 2.09 Å beneath it as cut"}, "method": {"name": "r²SCAN+U (U = 2.4 eV on Ni) on a slab, with HSE06 for the band edges that are marked so", "program": "dft", "known_error": "Magnets with a gap are untested, and on ten faces of other crystals ionisation energies were on average 0.8 eV too low in r²SCAN and 0.4 eV off in HSE06, and up to 1.7 and 1.1 too low. No slab in those tests had a U."}, "notes": ["The slab was started in the crystal's magnetic order, and no other was tried at the face.", "The band edges are the crystal's own, and leave out the face's states in the gap.", "The moments are sizes, for each element's outermost atoms, however deep those lie. Each is within a sphere whose radius is about 0.4 of its atom's shortest bond, so a change in that bond at the face changes the value by that alone.", "The cut isn't flat, but goes round some atoms.", "The cut breaks 30.4 Ni–O (2.10 Å) and 7.6 Zn–O (2.11 Å) bonds per nm², for the two new faces together.", "With a U, the d or f electrons at a face may have several states, and no other was sought.", "The slab is bare and stoichiometric. A learned potential (PET-OMat) chose its cut and starting positions, from which r²SCAN+U relaxed it, with its middle held. A reconstruction may have been missed.", "The remaining notes are on the crystal's structure and ground state.", "In our tests on oxides of divalent Mn or Ni, the gap in r²SCAN with a U was mostly too narrow, by up to 1.8 eV.", "r²SCAN+U can choose the wrong magnetic order, or give one to a crystal that really has none."], "structure": {"cell": {"a": 5.135, "b": 5.924, "c": 6.625, "alpha": 77.18, "beta": 75.09, "gamma": 73.28}, "sites": [["Zn", "1a", 0, 0, 0], ["Ni", "1c", 0, 0.5, 0], ["Ni", "2i", 0.2005, 0.3002, 0.5996], ["Ni", "2i", 0.2005, 0.7995, 0.6001], ["Ni", "2i", 0.3989, 0.6, 0.2005], ["Ni", "2i", 0.3997, 0.1002, 0.2005], ["O", "1f", 0.5, 0, 0.5], ["O", "1h", 0.5, 0.5, 0.5], ["O", "2i", 0.0997, 0.4003, 0.2999], ["O", "2i", 0.1004, 0.8993, 0.3023], ["O", "2i", 0.3017, 0.6982, 0.8987], ["O", "2i", 0.3025, 0.2012, 0.8994]], "relaxed_in": "r²SCAN+U (U = 2.4 eV on Ni)", "starting_structure": "a calculated one from the Materials Project", "slab": {"atoms": 200, "thickness_A": 17.5, "surface_cell": {"a": 5.92, "b": 17.78, "gamma": 89.9}}}, "values": {"surface_energy_J_per_m2": 2.35, "ionisation_energy_eV": 7.07, "electron_affinity_eV": 3.95, "ionisation_energy_hse06_eV": 7.72, "electron_affinity_hse06_eV": 3.54, "gap_at_face_eV": 1.04, "filled_surface_states_above_valence_top_eV": 1.1, "empty_surface_states_below_conduction_bottom_eV": 0.98, "tensile_surface_stress_averaged_over_directions_N_per_m": 0.1, "outer_atoms_move_out_from_slab_middle_A": {"O": -0.15}, "moment_within_spheres_of_topmost_atoms_μB": {"Ni": 1.52}, "their_moment_within_spheres_in_the_crystal_μB": {"Ni": 1.66}}, "ground_state": {"method": "r²SCAN+U", "program": "dft", "energy_above_hull_meV_per_atom": 13, "magnetic_order": "antiferromagnetic"}, "run_times": {"this_property": ["The learned potential PET-OMat, first guess at the structure, which DFT may not use (40 atoms): 9 s on 4 vCPUs (Intel Xeon).", "The learned potential PET-OMat, screening and relaxations of candidate slabs, 6 runs: from 11 s (at most 96 atoms) to 4.5 min (at most 170 atoms, 13 faces) on 16 vCPUs (AMD EPYC), summing to 9.8 min.", "r²SCAN+U single point, 13 runs (spin-polarised): from 21 s (40 atoms, 100 k-points) to 14 min (200 atoms, 8 k-points, cell with vacuum) on 16 vCPUs, summing to 59 min.", "r²SCAN+U relaxation in a fixed cell, 6 runs (spin-polarised, cell with vacuum): from 2.2 min (120 atoms, 6 k-points, 5 steps) to 17 min (200 atoms, 8 k-points, 5 steps) on 16 vCPUs (Intel Xeon), summing to 48 min.", "r²SCAN+U single point with band energies, 5 runs (spin-polarised): from 11 s (40 atoms, 24 k-points, bands at 1 k-point) to 37 min (200 atoms, 10 k-points, bands at 22 k-points, cell with vacuum) on 16 vCPUs, summing to 73 min.", "HSE06 single point with band energies (40 atoms, 18 k-points, bands at 5 k-points, spin-polarised): 83 s on 32 vCPUs (AMD EPYC).", "HSE06 single point (120 atoms, 2 k-points, spin-polarised, cell with vacuum): 10 min on 16 vCPUs (Intel Xeon).", "HSE06 single point, 2 runs (120 atoms, spin-polarised, cell with vacuum): 17 min (3 k-points) and 33 min (6 k-points) on 32 vCPUs (Intel Xeon).", "Together these used 81 vCPU-hours.", "These runs were for 3 cuts of its faces together."]}}